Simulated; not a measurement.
{"material": "amorphous Ti₆₀Ta₄₀ oxide", "nominal_atomic_percent": {"O": 68.75, "Ta": 12.5, "Ti": 18.75}, "how_its_cells_were_made": "The learned potential PET-MAD-S 1.6 cooled 6 melts of about 96 atoms (starting temperature 3900 to 4100 K) at 86 to 90 K/ps, with its pressure corrected to DFT's, to 45% of their starting temperature, and then to 300 K in a few ps. VASP, in r²SCAN+rVV10 without spin, then relaxed each glass's atoms and volume at 0 K. Springs kept the hot anions from pairing. So fast a quench leaves more disorder than a real glass has, and the composition may really crystallise or unmix.", "cell": "Number 3 of 6. One cell's values scatter about the glass's.", "atoms_in_the_cell": {"O": 66, "Ta": 12, "Ti": 18}, "structure": {"method": "A learned potential's quench, last relaxed in r²SCAN+rVV10 by our DFT code.", "cubic_cell_side_angstrom": 10.724, "positions_angstrom": {"O": [[9.54, 9.94, 1.33], [1.69, 5.49, 0.85], [2.56, 0.63, 3.63], [5.86, 9.68, 0.52], [9.7, 9.24, 7.9], [1.93, 3.44, 2.86], [4.59, 1.49, 5.07], [6.13, 6.9, 4.59], [7.83, 1.35, 6.43], [6.19, 3.55, 5.83], [2.9, 2.88, 0.51], [2.81, 4.43, 4.95], [2.08, 5.53, 8.74], [9.8, 5.64, 9.83], [9.83, 7.91, 4.96], [5.58, 5.63, 7.1], [9.16, 3.71, 8.08], [1.65, 8.77, 8.25], [3.51, 9.97, 5.93], [8.58, 8.32, 10.11], [6.45, 4.03, 0.94], [0.76, 1.68, 1.36], [0.68, 3.5, 9.87], [3.9, 9.55, 9.75], [10.36, 7.21, 1.67], [6.54, 5.75, 9.6], [1.19, 8.8, 3.24], [10.68, 6.49, 7.62], [2.81, 6.45, 3.19], [0.22, 5.29, 4.19], [1.86, 2.03, 5.8], [10.26, 2.67, 4.16], [5.99, 8.75, 8.59], [2.53, 8.08, 0.82], [7.45, 0.07, 8.77], [6.7, 2.88, 8.44], [4.5, 2.35, 2.41], [9.3, 10.57, 4.25], [7.73, 6.53, 0.87], [8.5, 5.6, 5.79], [7.53, 9.41, 6.22], [0.47, 4.32, 6.55], [5.38, 7.33, 1.75], [3.83, 7.64, 7.58], [7.64, 4.27, 3.68], [2.3, 0.43, 7.94], [10.06, 4.1, 1.73], [1.56, 7.02, 5.77], [5.16, 4.54, 3.76], [7.71, 8.47, 2.78], [8.83, 1.72, 1.88], [4.46, 4.09, 9.58], [0.25, 0.04, 9.92], [7.69, 7.13, 7.98], [8.94, 1.76, 10.04], [4.2, 4.99, 1.25], [7.09, 1.69, 3.84], [4.78, 0.31, 7.89], [10.15, 1.31, 7.64], [0.72, 10.04, 6.04], [6.0, 10.01, 4.27], [4.16, 9.11, 2.97], [5.46, 1.46, 10.42], [3.9, 2.96, 7.31], [4.42, 6.7, 10.02], [3.29, 0.07, 1.12]], "Ta": [[0.39, 10.51, 8.08], [7.66, 0.19, 5.02], [0.0, 4.6, 8.53], [1.1, 3.52, 4.91], [5.94, 8.21, 3.34], [8.86, 8.22, 1.28], [4.91, 3.01, 0.52], [2.57, 1.53, 1.98], [1.96, 7.08, 7.54], [8.38, 1.93, 8.26], [1.54, 7.33, 2.13], [10.3, 6.24, 5.65]], "Ti": [[3.41, 4.75, 3.28], [8.27, 6.54, 9.66], [3.34, 1.41, 6.67], [5.96, 5.83, 0.68], [7.91, 9.04, 7.93], [3.25, 5.35, 10.31], [0.03, 9.45, 4.59], [3.55, 9.62, 7.99], [6.89, 5.17, 5.05], [9.93, 0.87, 0.59], [4.16, 9.18, 0.89], [5.43, 3.84, 7.65], [5.6, 6.97, 8.37], [0.91, 3.8, 0.99], [5.74, 10.56, 9.52], [4.03, 10.46, 4.34], [9.0, 3.12, 2.92], [5.66, 2.72, 4.16]]}}, "density": {"method": "The volume that VASP's r²SCAN+rVV10 gave after the learned potential's quench.", "known_error": "It was 4% from the measured density (root mean square) in 45 oxide glasses and dense films.", "g_per_cm3": 5.51}, "thermal_conductivity": {"method": "Calculated by the harmonic theory of Allen and Feldman, in r²SCAN+rVV10 without spin, by our plane-wave PAW DFT code. That relaxed the cell's atoms again at its volume, to 0.003 eV/Å, and found its force constants by perturbation theory, at 500 eV and Γ. They were interpolated to 4×4×4 wavevectors, with the long-ranged forces of the Born charges. A mode's diffusivity sums its couplings to the others by the heat flux, and we gave that sum's delta function a Gaussian's standard deviation of 1.2 meV, which is four spacings of the lower half of the modes. The modes have Bose–Einstein statistics, and the structure is frozen at every temperature. Anharmonicity, the long free paths of sound waves, any electrons' heat and a film's interfaces are left out.", "known_error": "It usually reads low, and it failed its check on films. For about 55 bulk oxide glasses at room temperature, it gave a median 0.8 of the measured value, and 0.65 to 1.1 for eight in ten. About a quarter of those were measured as diffusivities, which we multiplied by our own heat capacities. For 19 oxide and nitride films the median was 0.8 too, but that range was 0.5 to 1.6, and it predicted the changes between one laboratory's films no better than assuming none. In–Zn and In–Ga–Zn oxides read 0.45 to 0.75, and no oxide of Hf or Zr could be checked. Other temperatures are nearly unchecked, and the cold values can be much lower still, as Si₃N₄'s was at 100 K.", "cautions": ["Some of these results are doubtful; see the notes after them."], "at_300_k_w_per_m_k": 0.797, "along_x_y_and_z_at_300_k_w_per_m_k": [0.773, 0.822, 0.795], "by_temperature_w_per_m_k": {"100 K": 0.39, "150 K": 0.543, "200 K": 0.654, "250 K": 0.736, "300 K": 0.797, "400 K": 0.876, "500 K": 0.923, "600 K": 0.952}, "notes_on_the_results": {"cautions": ["In this cell, some interpolated modes away from Γ are imaginary, and are left out."]}}, "dielectric_response": {"method": "Perturbation theory in r²SCAN+rVV10 by our DFT code, on a shifted 2×2×2 mesh, with the ions' part from the harmonic modes at Γ. One soft mode can dominate that part in a cell.", "known_error": "These weren't themselves checked against measurements. In 356 oxide cells both constants were a median 2% above those of a method in VASP, whose static constant erred by about 25% against measured oxides. That one was 1.6 to 1.8 times too high for five of nine films with much La or Zr, and only 0.4 to 0.6 of the four highest measured constants, those of Nb₂O₅, SrTa₂O₆, LaLuO₃ and a bismuth borate.", "electronic_dielectric_constant": 4.77, "static_dielectric_constant": 25.9, "mean_born_charges_e": {"O": -2.54, "Ta": 6.23, "Ti": 5.15}}, "run_times": ["r²SCAN+rVV10 relaxation, perturbation theory with a field and Allen–Feldman sums in our DFT code (96 atoms): 608 s on 16 vCPUs (AMD EPYC)."]}